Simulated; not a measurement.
{"material": "amorphous Al₀.₅Mg₀.₅O₁.₀₇N₀.₁₂ on 4H-SiC", "family": "amorphous insulators on GaN and silicon carbide", "design": {"channel": "4H-SiC", "host": "Al", "guest": "Mg", "share": 0.5, "nitrogen": 0.1}, "what": "band alignment of amorphous Al₀.₅Mg₀.₅O₁.₀₇N₀.₁₂ on 4H-SiC(0001)", "method": "The line-up is the mean of 10 stacks in r²SCAN, and the insulator's edges are the median of 6 vibrating cells in dielectric-dependent PBE0. All were quenched with the learned potential PET-MAD. The channel's edges are HSE06's, with spin–orbit coupling. The code is our DFT code, but for the channel's lattice and spin–orbit shift and the permittivity, which are VASP's. The interfaces are abrupt, with no interlayer. A stack has a gap if r²SCAN gives it over 0.3 eV at its one k-point. The others are averaged in, and the barriers are unsound if they are the majority. The optical permittivity is from r²SCAN in VASP.", "check_against_measurements": {"summary": "Barriers for holes were compared with 18 photoemission values from three groups, mostly of simple oxides on GaN. A change of insulator within one group's values was 0.63 eV off, against 1.03 eV for predicting no change, but among the metal oxides alone it was hardly better than predicting no change. Barriers for electrons failed the same check (1.6 eV off, no better than no change), and oxynitrides, the interface's own dipole and the other properties are unchecked.", "properties": {"barrier for holes": {"bar": "missed, with an error in a change of 0.63 eV, where 0.5 was allowed and predicting no change gives 1.03", "least_change_taken_as_resolved": "0.65 eV"}}, "failed": {"barrier for electrons": "an error in a change of 1.63 eV, against a bar of 0.50 and 1.60 for predicting no change"}}, "known_limit": "Against 12 measured cases on GaN and SiC, ten of this method's conduction edges were within about 0.8 eV, as often high as low. MgO's was about 3 eV too low, and that of an oxide of Al and Ti 1.5 eV too high. So a change in the barrier for electrons between insulators was no better than predicting none.", "caveats": ["By our own rule, a cell is partly crystallised if its cations' strongest Bragg peak is over half a perfect crystal's. Glassy ones have 0.15 to 0.4 of it, and some lie between.", "The hybrid's gaps of these glasses can miss those of real films by about 2 eV either way. Silica's is 9.9 eV against a measured 8.9 (Afanas'ev and Stesmans, 2000), and MgO's barriers on GaN are 2.3 eV for holes and 0.1 for electrons, against a measured 1.2 and 2.8 (Supardan and colleagues, 2019)."], "why_null": "On GaN, this method put the conduction edge about 3 eV too low for MgO, and 1.5 eV too high for an oxide of Al and Ti, so it gives no barrier for electrons for insulators like those.", "against_photoemission": "This very pair wasn't compared. In the check's Al₂O₃ on 4H-SiC, the insulator's conduction edge over the channel's valence edge is 0.82 eV below one group's measured value, and the barrier for holes is 0.71 eV above one group's measured value. In the check's Al₂Hf₂O₇ on 4H-SiC, the insulator's conduction edge over the channel's valence edge is 0.24 eV below one group's measured value, and the barrier for holes is 1.01 eV above one group's measured value. Nitrogen moves the valence edge, and this design may miss by another amount.", "percent_of_stacks_with_a_gap": 100.0, "channel_gap_ev": 3.137, "values": {"electron_barrier_ev": null, "hole_barrier_ev": 1.885, "insulator_gap_ev": 5.487, "density_g_cm3": 2.844, "optical_permittivity": 2.857}, "standard_errors_of_sampling": {"electron_barrier_ev": null, "hole_barrier_ev": 0.163, "insulator_gap_ev": 0.128, "density_g_cm3": 0.018, "optical_permittivity": 0.013}, "partly_crystallised_but_counted_with_the_rest": {"stacks": "0 of 10", "cells_of_the_glass": "0 of 6"}, "definitions": "The barrier for holes is the channel's valence edge less the insulator's, and that for electrons is the insulator's conduction edge less the channel's. By our own rule, the glass's valence edge passes over one filled level for every 20 anions, which in oxides usually puts it 0.2 to 0.7 eV under the highest, and with nitrogen can put it further. Its conduction edge passes over up to as many empty levels that are spread over fewer than ten atoms.", "run_times": ["r²SCAN and HSE06 on the channel's crystal in our DFT code (8 atoms): 8 s on 16 vCPUs (Intel Xeon).", "melt, quench and vibrations of the glass with PET-MAD, 6 runs (127 atoms): 1,495 to 3,050 s each on 4 vCPUs (AMD EPYC, Intel Xeon).", "r²SCAN relaxation of the glass in our DFT code, 6 runs (127 atoms): 108 to 503 s each on 16 vCPUs (Intel Xeon).", "levels of the glass in our DFT code, once with HSE06 and twice with dielectric-dependent PBE0, 6 runs (127 atoms): 316 to 411 s each on 16 vCPUs (Intel Xeon).", "melt and quench of the insulator on the channel with PET-MAD, 10 runs (302 atoms): 860 to 1,791 s each on 16 vCPUs (AMD EPYC, Intel Xeon).", "r²SCAN relaxation of the stack in our DFT code, 10 runs (398 atoms): 168 to 480 s each on 16 vCPUs (Intel Xeon)."]}